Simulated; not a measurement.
{"step": "SiHF2* → SiF2* + H*", "face": "C54-TiSi₂(131)", "about": "Part of a network of reactions for the thermal atomic layer deposition of TiSi2 on itself. The slab was cut from the crystal at rev-vdW-DF2's lattice (a = 4.805, b = 8.267, c = 8.541 Å), and is 7.5 Å thick, with its lowest 50% of atoms held and Si and Ti outermost. In rev-vdW-DF2 its surface energy is 10% above that of the lowest face that was tried, (111), at chemical potentials midway between those of the film's equilibria with its two neighbouring solids. In rev-vdW-DF2's tests of this slab with Cl, CO and an adatom, a finer k-mesh than the energies' moved an energy of adsorption by up to 0.01 eV (0.8%), a wider cell (where the site was the same) by 0.008 eV (0.5%), and more held layers by 0.01 eV (0.7%), where the percentages are of those energies' mean size. By rev-vdW-DF2's static energies this ending would take up more Si even at the film's Si-poor limit, so a lone fragment here binds to a face that would probably be partly covered. The film is taken to be this form of the crystal, though it may grow in another, or be amorphous.", "method": "Plane-wave PAW DFT in our DFT code. rev-vdW-DF2 made the structures and vibrations, from starts that learned potentials proposed, and r²SCAN+rVV10, optB88-vdW and RPBE are single points on those structures. optB88-vdW is close kin to rev-vdW-DF2, so their agreement shows little, and RPBE has no dispersion, so it binds large fragments too weakly. A star marks what is adsorbed. Each fragment is alone in its cell on a clean face, where a film that grows is crowded and rough. Energies are electronic, with no zero-point energy unless they say so. The slab is Ti24Si48, with its lowest 36 atoms held, in a cell of 1.11 nm² by 22.5 Å, with a dipole correction. Its k-mesh is 2×2 shifted for structures and 3×3 shifted for energies, which are extrapolated from a Gaussian smearing of 0.2 eV. Each energy had a search for lower electronic states. rev-vdW-DF2's also tested for a magnet, and the other methods have spin only where it found one. Wavenumbers are with the slab held still, so by the reduced mass the stretch of a bond to one of its atoms is too low, by up to about half where that atom is much the lighter. Reactants and products are each at their lowest found, and apart, from runs that aren't among those timed here. Atoms count as bonded within 1.22 times the sum of their covalent radii plus 0.1 Å, and hollows of different stacking aren't told apart.", "search": "The learned potential PET-MAD began 18 scans and 40 guesses with the bonds half made, and refined the lowest, which it also tried at 24 other places. Another learned potential climbed from 32 copies of the lowest tops. DFT tried 4 of the lowest paths, and a lower one may exist. Moves between sites and conformers are taken to be faster than the step. One calculator jumped between all these structures, which is the likely cause of any warning on its trajectory's energy.", "known_errors": ["Against 15 barriers of small molecules on Ru, Rh, Ir and NiAl, derived from measurements (three are those of functionals that match molecular beams, one of them RPBE), the mean absolute error was 0.41 eV (46% of the mean size) in rev-vdW-DF2, 0.50 (55%) in r²SCAN+rVV10, 0.35 (39%) in optB88-vdW and 0.16 (18%) in RPBE. On average rev-vdW-DF2 put the 7 from the gas 0.56 eV (77%) too low, the 5 splittings on the surface 0.29 eV (31%) too low and the 3 recombinations 0.28 eV (22%) too high. In rev-vdW-DF2, 29 differences between them of over 0.2 eV (0.87 on average) were 58% off, and 86% had the right sign. So rev-vdW-DF2 missed our pass mark (0.2 eV and 25%, with differences under 50% off and 85% right in sign). RPBE met it. Trends between faces are barely tested. No measured case had a halogen, a precursor or a large ligand, or was on Mo or a silicide.", "A random 162 steps were searched again on PET-MAD alone, about three times as hard and from another seed. In rev-vdW-DF2 its top was over 0.1 eV lower (about 14% of a typical barrier) in 24, and that much higher in 11. Only 10 of the lower ones were converged saddles that lead to the products, and those were at most 0.5 eV lower.", "As a test of the program alone, VASP made r²SCAN+rVV10 single points on the same structures for 1099 steps of smaller fragments without spin. Its barriers differed from our DFT code's by a mean 0.004 eV (0.6% of their mean size), and by at most 0.03."], "outcome": "The top is a saddle that was converged on DFT's forces, with a negative curvature along its mode. DFT relaxations from its two sides gave the structures before and after it. Those could stop at 0.05 eV/Å, so either may be a shelf and no true minimum.", "top_above_the_reactants_eV": {"rev-vdW-DF2": 0.59, "r²SCAN+rVV10": 0.66, "optB88-vdW": 0.59, "RPBE": 0.61, "range": "0.07 eV, 11% of their mean size (0.07 eV without RPBE)"}, "reaction_energy_eV": {"rev-vdW-DF2": 0.14, "r²SCAN+rVV10": 0.18, "optB88-vdW": 0.16, "RPBE": 0.17, "range": "0.04 eV, 25% of their mean size (0.04 eV without RPBE)", "signs": "agree"}, "rates": {"about": "By transition-state theory, at kT/h over the highest in free energy of the top and the two sides, with no tunnelling, diffusion or count of equivalent paths. Where two fragments meet, a constant is per site, and is to be multiplied by both coverages. The adsorbate's atoms vibrate harmonically on a rigid slab, with imaginary modes and those under 50 cm⁻¹ raised to that, which understates the entropy of what is loosely bound.", "°C": [200, 300, 400], "forward": {"rev-vdW-DF2_zero_point_change_to_the_top_eV": -0.08, "rev-vdW-DF2_prefactor_over_the_top_at_300_°C_per_s": "1.7e+13", "log10_rate_constant_per_s": {"rev-vdW-DF2": [7.8, 8.8, 9.5], "r²SCAN+rVV10": [7.0, 8.2, 9.0], "optB88-vdW": [7.7, 8.8, 9.5], "RPBE": [7.6, 8.7, 9.4], "range": [0.8, 0.6, 0.5], "range_without_RPBE": [0.8, 0.6, 0.5]}}, "backward": {"rev-vdW-DF2_zero_point_change_to_the_top_eV": -0.05, "rev-vdW-DF2_prefactor_over_the_top_at_300_°C_per_s": "8.5e+12", "log10_rate_constant_per_s": {"rev-vdW-DF2": [8.6, 9.4, 10.0], "r²SCAN+rVV10": [8.3, 9.1, 9.7], "optB88-vdW": [8.7, 9.5, 10.0], "RPBE": [8.7, 9.5, 10.0], "range": [0.4, 0.4, 0.3], "range_without_RPBE": [0.4, 0.4, 0.3]}}}, "in_rev-vdW-DF2": {"apart": {"SiHF2*": "Si to 3 Si and 2 Ti; H to 1 Ti; F to 1 Ti", "SiF2*": "F to 1 Ti; Si to 3 Si and 2 Ti", "H*": "H to 2 Ti"}, "along_the_path": {"before": {"eV_against_the_top_on_the_structures_mesh": -0.59, "parting_Si2–H3_Å": 1.65, "bonded": "Si to 3 Si and 2 Ti; H to 1 Ti; F to 1 Ti"}, "top": {"eV_against_the_top_on_the_structures_mesh": 0.0, "parting_Si2–H3_Å": 3.18, "bonded": "Si to 3 Si and 2 Ti; H to 1 Si and 1 Ti; F to 1 Ti"}, "after": {"eV_against_the_top_on_the_structures_mesh": -0.27, "parting_Si2–H3_Å": 3.92, "bonded": "Si to 3 Si and 2 Ti; H to 1 Si and 2 Ti; F to 1 Ti"}}, "at_the_top": {"bonds_to_the_slab_Å": {"Si2–Si(s)": [2.37, 2.46, 2.61], "Si2–Ti(s)": [2.84, 2.85], "H3–Si(s)": [1.66], "H3–Ti(s)": [1.99], "F4–Ti(s)": [2.07]}, "own_bonds_Å": {"F1–Si2": 1.62, "Si2–F4": 1.82}, "bader_charge_e": -1.07, "bader_charges_e": {"F1": -0.86, "Si2": 1.21, "H3": -0.59, "F4": -0.83}, "work_function_eV": {"clean": 4.38, "with_it": 4.88}, "d_band_centre_of_the_bonded_atoms_when_clean_eV": 0.95, "largest_move_of_a_slab_atom_Å": 0.17, "wavenumbers_cm-1": "339i 82 113 144 183 226 288 348 458 767 807 1214", "structure_Å": "F1 0.00 0.00 2.65; Si2 0.68 0.08 1.18; H3 0.83 -3.09 1.18; F4 2.32 0.39 1.88; Si(s) 1.70 -1.08 -0.73; Si(s) -1.25 0.14 -0.59; Si(s) 0.49 2.12 -0.03; Ti(s) 3.15 0.90 0.05; Ti(s) -0.47 -2.21 -0.05; Si(s) 2.04 -3.37 0.07"}}, "run_times": ["a search for a fragment's poses with the learned potential PET-MAD (76 atoms): 467 s on 16 vCPUs (Intel Xeon).", "a search for a step's saddles with the learned potential PET-MAD (76 atoms): 653 s on 16 vCPUs (Intel Xeon).", "rev-vdW-DF2 search for a saddle and its ends in our DFT code, with the learned potential PET-MAD choosing the steps, 2 runs (76 atoms): 628 to 680 s each on 16 vCPUs (Intel Xeon).", "rev-vdW-DF2 relaxation of a slab in our DFT code (72 atoms): 31 s on 16 vCPUs (AMD EPYC).", "rev-vdW-DF2 single point on a slab in our DFT code, with a search for lower electronic states, 3 runs (72 to 76 atoms): 17 to 180 s each on 16 vCPUs (AMD EPYC, Intel Xeon).", "r²SCAN+rVV10 single point on a slab in our DFT code, with a search for lower electronic states, 2 runs (72 to 76 atoms): 78 to 97 s each on 16 vCPUs (AMD EPYC).", "optB88-vdW single point on a slab in our DFT code, with a search for lower electronic states, 2 runs (72 to 76 atoms): 41 to 60 s each on 16 vCPUs (AMD EPYC).", "RPBE single point on a slab in our DFT code, with a search for lower electronic states, 2 runs (72 to 76 atoms): 38 to 65 s each on 16 vCPUs (Intel Xeon).", "searches for saddles and their ends with a learned potential, and not DFT (76 atoms): 15 s on one shared H100.", "rev-vdW-DF2 force constants of an adsorbate by finite differences in our DFT code (76 atoms): 496 s on 16 vCPUs (AMD EPYC)."]}